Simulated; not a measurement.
{"formula": "Na2Ti6O13", "space_group": "C2/m", "property": "the gap and the moments in a hybrid functional", "method": {"name": "a hybrid functional, starting from the crystal as relaxed in r²SCAN", "program": "dft", "settings": {"hybrid": "PBE0"}, "run_in": "PBE0", "as_run": ["The DFT code calculated the crystal as relaxed in r²SCAN, with no atom moved, in PBE0, which has 25% exact exchange at every range, with the rest of exchange and correlation from PBE."], "in_general": "Bands and any moments are made self-consistent in the hybrid from the ground state's magnetic order, with atoms held and without spin–orbit coupling. The less a crystal screens, the more exact exchange it needs. In our tests against 125 nonmagnetic solids' measured gaps, HSE06 was mostly nearer where PBE0 gave under 5 eV, which averaged 0.5 too wide. PBE0 was nearer above. Beyond 6.5 eV both fell short. The DFT code gives the levels and the moments, and our own scripts find the band edges among them."}, "notes": ["The DFT code calculated the crystal as relaxed in r²SCAN, with no atom moved, in PBE0, which has 25% exact exchange at every range, with the rest of exchange and correlation from PBE."], "values": {"band_gap_by_PBE0_in_eV": 5.41}, "structure": {"cell": {"a": 15.103, "b": 3.727, "c": 9.204, "beta": 98.97}, "sites": [["Na", "4i", 0.4618, 0, 0.2667], ["Ti", "4i", 0.1148, 0, 0.0956], ["Ti", "4i", 0.1655, 0, 0.4356], ["Ti", "4i", 0.227, 0, 0.7696], ["O", "2a", 0, 0, 0], ["O", "4i", 0.0699, 0, 0.2917], ["O", "4i", 0.1262, 0, 0.6141], ["O", "4i", 0.1625, 0, 0.9127], ["O", "4i", 0.2407, 0, 0.2464], ["O", "4i", 0.2974, 0, 0.571], ["O", "4i", 0.3557, 0, 0.8819]], "relaxed_in": "r²SCAN", "starting_structure": "a measured one from the Crystallography Open Database"}, "notes_on_the_results": {"notes": ["Band gap (PBE0): 5.41 eV, direct, at a point near k = (1, 0.33, 0). The valence bands are as high at a point near k = (0.38, 0.42, −0.2), to within 0.01 eV. r²SCAN's own gap is 3.46 eV, and direct. Here k is in the reciprocal axes of the conventional cell."]}, "run_times": {"this_calculation": ["PBE0 single point with band energies (21 atoms, 25 k-points, bands at 11 k-points): 25 s on 16 vCPUs (AMD EPYC)."]}}